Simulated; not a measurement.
{"material": "amorphous SiO₂/largely crystalline HfO₂ with an oxide layer of 50% Be and 50% Sn", "family": "dipole layers between amorphous silica and largely crystalline hafnia", "design": {"dopant": "Sn", "codopant": "Be", "share": 50}, "added_cations_1e14_per_cm2": {"Be": 3.63, "Sn": 3.63}, "method": "Learned potentials made this structure. NEP89 quenched the two films, and PET-MAD relaxed them, and then, with every mass set to 25 u, melted the middle of the stack at 5000 K, held it at 3200 K for 4.5 ps, cooled it to 1400 K in 9 ps and then to 100 K, and relaxed it. r²SCAN at 500 eV (PAW, Γ point, dipole correction) then relaxed it for up to 12 steps, towards 0.12 eV/Å. Atoms tagged 0 stayed where the potentials put them, and those tagged 2 moved as one body. The undoped stacks' and crystalline oxides' values were calculated beforehand in the DFT code, with the same PAW files. A threshold shift is the vacuum step of a blank, which is the same stack with a layer of HfO₂, less this stack's.", "check_against_measurements": "This method missed its check: for six elements, differences between mean shifts were 0.32 V off, where 0.25 was allowed and predicting no change gives 0.44. That supports a large change's direction, and not its size. The other quantities are unchecked. No measured shift was compared for Be. No measured shift was compared for Sn.", "limits": "There is no silicon channel, gate metal or fixed charge, and the layer was put at the interface by hand. The potentials have no explicit long-range electrostatics. PET-MAD's energies favour large dipoles more than r²SCAN's do, so it probably exaggerates differences between layers. The slab's free faces can set its gap. The melt's height is fixed by an assumed volume for each oxide, which the added thickness mostly repeats.", "note": "This is one small glass. Its step scatters from glass to glass by 0.6 to 1.2 V, depending on the layer, so only the mean of many is a prediction. A state's shares are as the DFT code divides it among the atoms, and another division would give other shares.", "zero_of_the_shifts": "The blank only adds HfO₂ to HfO₂, which should shift nothing, yet its vacuum step lies 0.26 ± 0.05 V from that of the stack with no layer, for an unknown cause. So the zero of these shifts is unsure by about that much, and those from the blank were mostly more negative than the measured ones.", "threshold_shift_of_all_cells_V": {"mean": -0.002, "standard_error": 0.074, "cells": 120, "mean_from_the_stack_with_no_layer": 0.257}, "r2SCAN": {"vacuum_step_hafnia_less_silica_eV": -1.087, "slab_gap_eV": 3.161, "highest_filled_state_shares": {"Si": 0.0, "O": 0.95, "Hf": 0.05, "Be": 0.0, "Sn": 0.0}, "lowest_empty_state_shares": {"Si": 0.03, "O": 0.56, "Hf": 0.06, "Be": 0.02, "Sn": 0.33}, "threshold_shift_V": -0.696, "largest_force_left_eV_per_angstrom": 0.175, "dopants": {"Be": {"effective_coordination_number": 3.42, "oxygen_bond_angstrom": 1.591, "share_of_its_oxygens_on_Si": 0.21, "share_of_its_oxygens_on_Hf": 0.79}, "Sn": {"effective_coordination_number": 4.99, "oxygen_bond_angstrom": 2.022, "share_of_its_oxygens_on_Si": 0.56, "share_of_its_oxygens_on_Hf": 0.61}}, "Si_O_Si_bridges": 38, "oxygens_on_one_Si": 19, "O_O_bonds": 0}, "structure_from_the_learned_potentials": {"cell_angstrom": [10.5, 10.5, 29.0], "elements": "Si Si Si O O Si O Si O O O O O Si O Si O Si O O O Si O O Si O O O O O Si Si Si O Si Si O Si O O O O Si O Si O O O O O Si Si O O O Si Si O O O Si O O Si O O O O O O O O O O Hf O Hf Hf Hf O O Hf O O O O O O Hf Hf O Hf Hf O O Hf Hf O O Hf Hf Hf O O O Hf O Hf O Hf Hf O O O O O Hf O O Hf O O O O O O O O O O Hf O O O O O Hf O O Hf O O O Hf Be O O O O Sn Be Be O Be O O O O Sn Sn O O O Sn", "tags": "01111111100001010101110111110010001100111110011111000000000100001001011121112222112112211221212212122121211122121112112211112121121122212122222111111111111111111111", "positions_angstrom": [[6.223, 4.49, 6.78], [5.813, 4.302, 9.824], [8.264, 2.827, 10.984], [2.599, 1.99, 11.723], [6.582, 5.226, 18.01], [4.155, 6.606, 10.804], [0.852, 4.929, 9.827], [1.99, 0.58, 12.318], [2.962, 5.597, 11.235], [4.187, 0.811, 6.13], [7.568, 8.087, 6.232], [6.368, 3.982, 8.308], [7.666, 4.291, 6.032], [3.449, 3.903, 17.649], [9.73, 7.758, 7.713], [1.4, 5.203, 14.102], [4.166, 2.169, 8.324], [5.901, 1.222, 16.213], [9.373, 4.705, 7.967], [8.703, 2.833, 12.536], [0.34, 4.044, 14.71], [4.19, 2.342, 11.521], [4.89, 8.663, 6.585], [8.799, 4.061, 16.567], [5.312, 7.218, 13.673], [5.219, 5.823, 9.843], [8.251, 6.924, 10.607], [6.787, 9.337, 10.718], [3.679, 10.112, 8.423], [10.27, 10.38, 7.44], [7.28, 0.032, 9.729], [9.988, 9.17, 8.454], [6.169, 7.696, 7.04], [6.127, 0.39, 8.605], [7.371, 7.988, 9.973], [1.355, 5.765, 11.13], [9.416, 6.224, 5.683], [9.2, 7.764, 6.178], [9.549, 3.151, 10.092], [3.373, 7.866, 10.079], [5.725, 5.819, 14.476], [2.078, 9.83, 11.301], [1.886, 8.549, 10.341], [8.571, 9.499, 9.131], [10.389, 3.931, 8.979], [5.062, 7.022, 12.073], [7.808, 1.327, 10.484], [7.066, 3.89, 10.779], [1.011, 7.345, 11.006], [6.992, 2.141, 16.986], [9.216, 4.729, 6.337], [3.746, 9.859, 6.803], [6.428, 7.874, 8.664], [5.076, 3.48, 6.175], [2.205, 9.547, 6.263], [0.645, 10.102, 6.107], [0.906, 2.618, 6.438], [0.977, 9.071, 9.074], [0.717, 1.18, 5.635], [4.555, 3.49, 10.444], [3.995, 2.358, 6.704], [5.842, 6.102, 6.742], [2.51, 2.918, 6.312], [4.596, 0.791, 9.086], [4.652, 0.966, 10.69], [0.59, 2.769, 8.057], [10.373, 3.712, 5.761], [4.826, 2.746, 12.936], [10.183, 8.895, 5.412], [2.516, 5.039, 18.441], [3.804, 9.61, 16.083], [6.613, 8.137, 13.894], [9.711, 4.57, 21.766], [5.686, 0.352, 17.603], [0.208, 2.986, 16.666], [6.79, 3.719, 15.087], [0.962, 0.435, 22.059], [6.21, 8.343, 23.156], [2.706, 3.097, 23.158], [6.21, 9.817, 21.767], [4.538, 6.181, 19.916], [9.579, 2.118, 19.508], [6.21, 1.845, 21.573], [0.633, 0.733, 19.955], [1.034, 8.898, 16.408], [4.458, 1.8, 23.531], [0.96, 1.805, 23.531], [4.668, 0.377, 19.854], [5.944, 1.85, 19.231], [9.71, 3.099, 23.158], [2.712, 9.82, 21.772], [7.299, 5.392, 16.08], [6.207, 3.096, 23.158], [9.199, 8.879, 14.177], [0.96, 7.053, 23.532], [9.713, 8.348, 23.16], [7.721, 9.434, 18.468], [2.711, 1.847, 21.573], [0.091, 6.308, 17.688], [4.46, 0.433, 22.058], [4.458, 5.682, 22.051], [4.053, 9.634, 18.198], [6.213, 7.094, 21.569], [3.521, 7.502, 17.562], [7.956, 1.8, 23.529], [9.81, 7.687, 16.378], [8.566, 6.638, 15.082], [0.935, 10.202, 18.317], [7.961, 7.05, 23.525], [0.96, 5.687, 22.055], [6.387, 6.827, 19.371], [0.956, 4.247, 23.585], [7.924, 0.573, 19.653], [10.112, 1.313, 17.686], [8.584, 9.538, 16.634], [4.459, 4.242, 23.579], [9.561, 7.052, 19.424], [7.888, 8.195, 20.0], [9.716, 1.85, 21.575], [2.711, 8.346, 23.158], [4.475, 3.046, 18.632], [5.837, 8.524, 18.479], [2.596, 0.584, 17.611], [6.482, 0.406, 14.956], [7.958, 4.243, 23.581], [7.72, 3.067, 19.427], [9.713, 9.82, 21.771], [2.333, 8.929, 19.21], [4.336, 4.542, 16.473], [6.209, 4.567, 21.766], [2.758, 6.876, 19.377], [9.924, 8.862, 18.614], [4.462, 7.048, 23.525], [2.709, 7.097, 21.571], [9.721, 7.099, 21.572], [4.52, 1.938, 15.667], [7.959, 5.682, 22.054], [8.096, 5.632, 19.909], [2.707, 4.57, 21.77], [7.96, 0.432, 22.058], [4.462, 9.49, 23.583], [7.959, 9.492, 23.584], [0.962, 9.496, 23.588], [4.752, 3.96, 14.569], [8.06, 7.787, 14.1], [8.169, 7.224, 17.673], [0.4, 0.926, 12.526], [2.19, 3.116, 16.941], [2.892, 4.626, 14.108], [10.291, 2.417, 13.611], [0.878, 5.085, 18.613], [7.595, 4.484, 18.938], [3.837, 7.61, 14.203], [7.869, 2.908, 15.911], [1.219, 6.561, 15.04], [0.97, 1.586, 15.246], [0.082, 3.693, 18.675], [0.782, 5.261, 12.575], [8.371, 10.461, 14.922], [2.706, 7.876, 15.755], [2.77, 0.18, 13.676], [8.963, 1.875, 15.099], [0.888, 6.073, 19.947], [2.794, 0.814, 15.557]]}, "structure_after_r2SCAN": {"cell_angstrom": [10.5, 10.5, 29.0], "elements": "Si Si Si O O Si O Si O O O O O Si O Si O Si O O O Si O O Si O O O O O Si Si Si O Si Si O Si O O O O Si O Si O O O O O Si Si O O O Si Si O O O Si O O Si O O O O O O O O O O Hf O Hf Hf Hf O O Hf O O O O O O Hf Hf O Hf Hf O O Hf Hf O O Hf Hf Hf O O O Hf O Hf O Hf Hf O O O O O Hf O O Hf O O O O O O O O O O Hf O O O O O Hf O O Hf O O O Hf Be O O O O Sn Be Be O Be O O O O Sn Sn O O O Sn", "tags": "01111111100001010101110111110010001100111110011111000000000100001001011121112222112112211221212212122121211122121112112211112121121122212122222111111111111111111111", "positions_angstrom": [[6.223, 4.49, 6.78], [5.722, 4.286, 9.785], [8.186, 2.881, 10.926], [2.395, 1.933, 11.387], [5.986, 4.717, 17.716], [4.009, 6.498, 10.76], [0.864, 4.97, 9.716], [1.767, 0.608, 12.129], [2.823, 5.535, 11.28], [4.187, 0.811, 6.13], [7.568, 8.087, 6.232], [6.368, 3.982, 8.308], [7.666, 4.291, 6.032], [2.864, 3.447, 17.475], [9.73, 7.758, 7.713], [0.952, 4.808, 13.937], [4.166, 2.169, 8.324], [5.335, 0.762, 16.013], [9.373, 4.705, 7.967], [8.512, 2.914, 12.486], [-0.006, 3.577, 14.517], [3.994, 2.291, 11.405], [4.89, 8.663, 6.585], [8.351, 3.45, 16.183], [5.003, 6.975, 13.646], [5.072, 5.786, 9.752], [7.893, 6.942, 10.96], [6.734, 9.412, 10.73], [3.679, 10.112, 8.423], [10.27, 10.38, 7.44], [7.306, 0.041, 9.691], [9.988, 9.17, 8.454], [6.169, 7.696, 7.04], [6.127, 0.39, 8.605], [7.179, 7.975, 10.092], [1.221, 5.714, 11.11], [9.416, 6.224, 5.683], [9.2, 7.764, 6.178], [9.516, 3.213, 10.101], [3.275, 7.776, 10.042], [5.345, 5.576, 14.469], [2.072, 9.735, 11.327], [1.823, 8.491, 10.35], [8.571, 9.499, 9.131], [10.389, 3.931, 8.979], [4.931, 6.875, 12.028], [7.8, 1.358, 10.425], [6.98, 3.93, 10.733], [0.91, 7.309, 11.01], [6.583, 1.536, 16.648], [9.216, 4.729, 6.337], [3.746, 9.859, 6.803], [6.428, 7.874, 8.664], [5.076, 3.48, 6.175], [2.205, 9.547, 6.263], [0.645, 10.102, 6.107], [0.906, 2.618, 6.438], [0.977, 9.071, 9.074], [0.717, 1.18, 5.635], [4.469, 3.48, 10.416], [3.995, 2.358, 6.704], [5.842, 6.102, 6.742], [2.51, 2.918, 6.312], [4.596, 0.791, 9.086], [4.614, 0.939, 10.676], [0.59, 2.769, 8.057], [10.373, 3.712, 5.761], [4.513, 2.586, 12.868], [10.183, 8.895, 5.412], [1.819, 4.496, 18.223], [3.114, 9.315, 15.876], [6.385, 7.85, 13.853], [8.969, 4.021, 21.5], [5.045, -0.063, 17.43], [-0.353, 2.552, 16.508], [6.267, 3.321, 14.918], [0.22, -0.114, 21.793], [5.468, 7.794, 22.89], [1.964, 2.548, 22.892], [5.468, 9.268, 21.5], [3.81, 5.704, 19.632], [8.88, 1.597, 19.256], [5.468, 1.296, 21.307], [-0.12, 0.179, 19.71], [0.456, 8.464, 16.203], [3.716, 1.251, 23.265], [0.218, 1.256, 23.265], [3.962, -0.163, 19.632], [5.269, 1.329, 19.094], [8.968, 2.55, 22.892], [1.97, 9.271, 21.506], [6.954, 4.966, 15.856], [5.465, 2.546, 22.892], [8.853, 8.398, 13.935], [0.218, 6.504, 23.266], [8.971, 7.798, 22.894], [7.041, 8.966, 18.138], [1.969, 1.298, 21.307], [-0.475, 5.813, 17.429], [3.718, -0.116, 21.792], [3.716, 5.132, 21.785], [3.389, 9.166, 17.98], [5.471, 6.544, 21.303], [2.873, 7.055, 17.316], [7.214, 1.251, 23.263], [9.283, 7.259, 16.058], [8.232, 6.082, 14.709], [0.249, 9.706, 18.046], [7.219, 6.501, 23.259], [0.218, 5.137, 21.789], [5.652, 6.314, 19.055], [0.214, 3.698, 23.318], [7.21, 0.053, 19.399], [9.462, 0.852, 17.449], [7.885, 8.987, 16.298], [3.717, 3.692, 23.313], [8.861, 6.527, 19.11], [7.164, 7.656, 19.619], [8.974, 1.3, 21.308], [1.969, 7.796, 22.892], [3.862, 2.588, 18.474], [5.189, 8.014, 18.106], [1.944, 0.147, 17.52], [5.67, -0.163, 14.746], [7.216, 3.694, 23.314], [7.022, 2.561, 19.206], [8.971, 9.271, 21.505], [1.643, 8.434, 18.956], [3.718, 4.224, 16.382], [5.467, 4.018, 21.5], [2.027, 6.39, 19.097], [9.22, 8.355, 18.313], [3.72, 6.499, 23.259], [1.967, 6.548, 21.305], [8.979, 6.55, 21.306], [4.024, 1.65, 15.598], [7.217, 5.133, 21.788], [7.374, 5.13, 19.654], [1.965, 4.02, 21.503], [7.218, -0.118, 21.792], [3.72, 8.941, 23.317], [7.217, 8.943, 23.318], [0.22, 8.946, 23.322], [4.284, 3.674, 14.524], [7.852, 7.219, 13.678], [7.624, 6.59, 17.267], [0.153, 0.819, 12.164], [1.723, 2.552, 16.662], [2.47, 4.324, 13.945], [9.768, 1.871, 13.527], [0.204, 4.609, 18.391], [6.868, 3.972, 18.729], [3.506, 7.377, 14.08], [7.334, 2.322, 15.516], [0.755, 6.182, 14.862], [0.242, 1.046, 15.168], [-0.556, 3.198, 18.481], [0.47, 5.1, 12.404], [7.487, 9.707, 14.487], [2.17, 7.528, 15.506], [2.416, 0.477, 13.59], [8.156, 1.148, 14.538], [0.17, 5.565, 19.705], [2.217, 0.664, 15.534]]}, "run_times": ["melt and quench of 2 cells with the learned potential PET-MAD, 64 runs (164 atoms): 2,167 to 7,486 s each on 4 vCPUs (AMD EPYC, Intel Xeon).", "r²SCAN relaxation, 128 runs (164 atoms): 135 to 988 s each on 16 vCPUs (AMD EPYC, Intel Xeon).", "HSE06 single point, 4 runs (164 atoms): 730 to 1,393 s each on 16 vCPUs (AMD EPYC, Intel Xeon)."]}